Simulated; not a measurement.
{"material": "amorphous SiO₂/largely crystalline HfO₂ with an oxide layer of 50% Ce and 50% W", "family": "dipole layers between amorphous silica and largely crystalline hafnia", "design": {"dopant": "Ce", "codopant": "W", "share": 50}, "added_cations_1e14_per_cm2": {"Ce": 3.63, "W": 3.63}, "method": "Learned potentials made this structure. NEP89 quenched the two films, and PET-MAD relaxed them, and then, with every mass set to 25 u, melted the middle of the stack at 5000 K, held it at 3200 K for 4.5 ps, cooled it to 1400 K in 9 ps and then to 100 K, and relaxed it. r²SCAN at 500 eV (PAW, Γ point, dipole correction) then relaxed it for up to 12 steps, towards 0.12 eV/Å. Atoms tagged 0 stayed where the potentials put them, and those tagged 2 moved as one body. The undoped stacks' and crystalline oxides' values were calculated beforehand in the DFT code, with the same PAW files. A threshold shift is the vacuum step of a blank, which is the same stack with a layer of HfO₂, less this stack's.", "check_against_measurements": "This method missed its check: for six elements, differences between mean shifts were 0.32 V off, where 0.25 was allowed and predicting no change gives 0.44. That supports a large change's direction, and not its size. The other quantities are unchecked. No measured shift was compared for Ce. No measured shift was compared for W.", "limits": "There is no silicon channel, gate metal or fixed charge, and the layer was put at the interface by hand. The potentials have no explicit long-range electrostatics. PET-MAD's energies favour large dipoles more than r²SCAN's do, so it probably exaggerates differences between layers. The slab's free faces can set its gap. The melt's height is fixed by an assumed volume for each oxide, which the added thickness mostly repeats.", "note": "This is one small glass. Its step scatters from glass to glass by 0.6 to 1.2 V, depending on the layer, so only the mean of many is a prediction. A state's shares are as the DFT code divides it among the atoms, and another division would give other shares.", "zero_of_the_shifts": "The blank only adds HfO₂ to HfO₂, which should shift nothing, yet its vacuum step lies 0.26 ± 0.05 V from that of the stack with no layer, for an unknown cause. So the zero of these shifts is unsure by about that much, and those from the blank were mostly more negative than the measured ones.", "threshold_shift_of_all_cells_V": {"mean": -0.465, "standard_error": 0.059, "cells": 124, "mean_from_the_stack_with_no_layer": -0.196}, "r2SCAN": {"vacuum_step_hafnia_less_silica_eV": -0.639, "slab_gap_eV": 1.261, "highest_filled_state_shares": {"Si": 0.0, "O": 0.95, "Hf": 0.05, "W": 0.0, "Ce": 0.0}, "lowest_empty_state_shares": {"Si": 0.0, "O": 0.04, "Hf": 0.0, "W": 0.0, "Ce": 0.95}, "threshold_shift_V": -0.609, "largest_force_left_eV_per_angstrom": 1.267, "dopants": {"Ce": {"effective_coordination_number": 4.06, "oxygen_bond_angstrom": 2.151, "share_of_its_oxygens_on_Si": 0.12, "share_of_its_oxygens_on_Hf": 0.56}, "W": {"effective_coordination_number": 3.99, "oxygen_bond_angstrom": 1.807, "share_of_its_oxygens_on_Si": 0.18, "share_of_its_oxygens_on_Hf": 0.24}}, "Si_O_Si_bridges": 45, "oxygens_on_one_Si": 6, "O_O_bonds": 0}, "structure_from_the_learned_potentials": {"cell_angstrom": [10.5, 10.5, 30.0], "elements": "Si O O O O O O Si O Si O O Si O Si Si O O O O O O O Si O Si Si Si O Si O O Si O Si O O O Si Si O O O O O O Si Si O O O O O O Si Si O O O O O Si Si O O O O Si O Si O Si Hf O O Hf O O Hf Hf Hf O O Hf O O Hf O O O O O O Hf Hf O O Hf O O O O O O O O Hf O O Hf O O Hf Hf O O Hf O O O O O O Hf O Hf O O O Hf O O O Hf Hf Hf Hf O O O O O Hf Hf O O O O W O O W O O O W O O Ce O O O O O Ce O W O Ce Ce O O", "tags": "1110101010101110100110010101011000111110100101100001110011010011010000012111122211122211212122121112111211122212212212112221211112122121212122221111111111111111111111111111", "positions_angstrom": [[7.401, 4.637, 12.087], [2.131, 0.199, 11.037], [8.916, 0.524, 17.598], [4.388, 4.452, 6.038], [2.95, 8.168, 11.502], [7.135, 4.186, 5.971], [2.882, 2.732, 11.758], [8.097, 5.47, 6.346], [6.689, 3.304, 12.605], [2.338, 1.19, 5.782], [6.399, 1.227, 9.777], [5.652, 2.505, 7.415], [5.798, 7.681, 9.579], [7.225, 6.936, 9.53], [10.253, 5.368, 12.822], [0.326, 8.301, 8.407], [8.38, 8.441, 11.739], [5.387, 7.601, 8.016], [7.51, 8.94, 6.949], [7.047, 0.144, 12.13], [4.58, 7.099, 13.213], [2.685, 3.723, 7.75], [7.8, 0.941, 7.54], [2.461, 4.106, 12.496], [9.202, 10.196, 5.394], [5.987, 0.137, 10.891], [0.176, 9.542, 5.725], [3.867, 6.87, 11.796], [9.549, 5.746, 5.646], [3.294, 1.374, 10.999], [10.059, 6.43, 11.623], [5.148, 8.707, 5.754], [6.307, 1.23, 8.187], [0.181, 9.492, 7.339], [1.867, 9.093, 10.791], [6.835, 6.04, 12.635], [9.678, 7.97, 9.484], [4.822, 6.778, 10.494], [7.317, 5.382, 9.057], [5.132, 10.328, 6.01], [8.88, 4.491, 12.889], [1.743, 5.409, 5.81], [5.978, 4.854, 8.252], [3.118, 5.431, 11.882], [0.517, 6.892, 7.617], [3.469, 1.81, 9.449], [6.108, 6.98, 13.75], [0.481, 6.482, 6.043], [0.49, 7.967, 5.257], [2.345, 2.781, 5.325], [3.814, 0.568, 5.465], [5.876, 9.166, 10.231], [1.68, 8.68, 9.256], [8.75, 2.452, 10.788], [2.765, 4.144, 6.18], [6.256, 7.944, 6.685], [7.541, 4.65, 10.47], [6.697, 8.496, 13.671], [8.501, 5.274, 7.922], [4.606, 0.644, 11.542], [6.557, 0.323, 5.347], [7.849, 10.387, 6.278], [7.788, 9.372, 12.911], [0.458, 8.864, 11.601], [1.267, 0.123, 5.153], [0.968, 2.559, 9.46], [5.297, 0.058, 7.636], [2.272, 2.344, 8.496], [1.971, 1.234, 7.366], [5.749, 4.013, 6.861], [7.004, 6.656, 6.066], [9.72, 7.909, 11.083], [9.97, 2.12, 24.412], [9.596, 8.933, 18.937], [3.227, 1.881, 16.434], [8.017, 3.9, 19.157], [9.37, 2.476, 19.764], [3.573, 3.868, 24.839], [2.13, 7.367, 23.317], [4.721, 5.616, 24.405], [6.202, 5.424, 16.979], [6.085, 4.878, 19.042], [7.051, 7.336, 21.084], [9.969, 5.619, 24.421], [5.97, 5.618, 22.82], [6.012, 0.366, 24.786], [8.361, 0.584, 19.608], [0.635, 1.851, 15.131], [8.821, 7.37, 24.847], [4.484, 9.24, 18.779], [8.824, 0.376, 24.847], [9.917, 7.464, 20.955], [8.822, 3.867, 24.842], [4.719, 9.114, 24.411], [0.637, 9.052, 20.714], [0.72, 9.112, 22.835], [7.071, 0.316, 21.17], [0.718, 5.761, 20.662], [8.906, 10.129, 13.763], [0.764, 3.87, 24.785], [5.132, 3.844, 16.424], [6.274, 6.466, 15.24], [1.916, 9.04, 19.068], [3.248, 9.116, 23.023], [1.338, 3.871, 21.118], [0.154, 6.077, 14.224], [3.146, 7.397, 18.691], [8.5, 2.12, 23.023], [0.764, 0.369, 24.785], [7.386, 7.369, 23.314], [5.59, 10.38, 16.538], [3.572, 7.367, 24.838], [9.971, 9.118, 24.422], [5.994, 8.642, 17.43], [8.499, 9.121, 23.036], [3.244, 5.617, 23.022], [8.398, 7.302, 19.594], [0.727, 2.118, 22.83], [7.092, 3.955, 21.144], [7.0, 2.034, 18.963], [0.718, 5.622, 22.833], [3.251, 2.116, 23.028], [6.013, 3.874, 24.786], [3.059, 0.285, 19.372], [3.573, 0.365, 24.842], [5.641, 9.098, 20.664], [4.727, 7.017, 17.448], [4.28, 3.984, 21.043], [7.041, 9.296, 19.137], [7.387, 0.37, 23.319], [1.895, 7.419, 21.251], [8.498, 5.62, 23.032], [6.012, 7.364, 24.781], [5.457, 5.503, 20.82], [7.384, 3.87, 23.313], [0.645, 2.014, 20.626], [4.719, 2.117, 24.418], [9.306, 5.446, 19.621], [5.973, 2.124, 22.835], [1.671, 8.466, 14.138], [0.763, 7.369, 24.795], [5.973, 9.113, 22.828], [2.135, 3.867, 23.313], [2.136, 0.366, 23.314], [1.937, 5.928, 19.143], [2.807, 0.924, 13.908], [0.246, 9.678, 16.067], [7.793, 4.226, 17.233], [2.347, 2.232, 14.98], [4.433, 0.174, 20.933], [1.917, 0.298, 21.181], [10.262, 1.641, 10.609], [7.284, 7.01, 17.959], [7.857, 8.941, 16.272], [0.051, 1.389, 12.383], [9.361, 9.359, 17.081], [0.86, 4.279, 12.364], [1.604, 1.573, 19.005], [5.684, 1.919, 16.856], [4.389, 1.711, 18.792], [2.764, 3.855, 14.089], [9.874, 7.264, 16.932], [7.277, 1.883, 15.078], [9.861, 0.149, 9.87], [0.802, 10.048, 13.855], [0.627, 4.771, 16.669], [0.654, 6.363, 16.064], [4.524, 7.25, 20.347], [5.401, 2.229, 20.636], [8.245, 2.02, 13.452], [2.143, 7.086, 16.694], [9.908, 0.233, 20.826]]}, "structure_after_r2SCAN": {"cell_angstrom": [10.5, 10.5, 30.0], "elements": "Si O O O O O O Si O Si O O Si O Si Si O O O O O O O Si O Si Si Si O Si O O Si O Si O O O Si Si O O O O O O Si Si O O O O O O Si Si O O O O O Si Si O O O O Si O Si O Si Hf O O Hf O O Hf Hf Hf O O Hf O O Hf O O O O O O Hf Hf O O Hf O O O O O O O O Hf O O Hf O O Hf Hf O O Hf O O O O O O Hf O Hf O O O Hf O O O Hf Hf Hf Hf O O O O O Hf Hf O O O O W O O W O O O W O O Ce O O O O O Ce O W O Ce Ce O O", "tags": "1110101010101110100110010101011000111110100101100001110011010011010000012111122211122211212122121112111211122212212212112221211112122121212122221111111111111111111111111111", "positions_angstrom": [[7.346, 4.448, 12.01], [2.1, 0.144, 11.054], [8.593, 0.107, 17.928], [4.388, 4.452, 6.038], [2.868, 8.13, 11.644], [7.135, 4.186, 5.971], [2.919, 2.63, 11.764], [8.097, 5.47, 6.346], [6.672, 3.131, 12.606], [2.338, 1.19, 5.782], [6.398, 1.191, 9.784], [5.652, 2.505, 7.415], [5.777, 7.65, 9.584], [7.186, 6.866, 9.598], [10.204, 5.221, 12.451], [0.326, 8.301, 8.407], [8.37, 8.347, 11.779], [5.387, 7.601, 8.016], [7.51, 8.94, 6.949], [7.001, 0.034, 12.179], [4.521, 6.928, 13.194], [2.685, 3.723, 7.75], [7.8, 0.941, 7.54], [2.345, 4.024, 12.334], [9.202, 10.196, 5.394], [5.993, 0.095, 10.901], [0.176, 9.542, 5.725], [3.785, 6.795, 11.773], [9.549, 5.746, 5.646], [3.289, 1.295, 10.959], [9.94, 6.272, 11.247], [5.148, 8.707, 5.754], [6.307, 1.23, 8.187], [0.181, 9.492, 7.339], [1.802, 9.036, 10.861], [6.732, 5.854, 12.511], [9.61, 8.08, 9.43], [4.71, 6.805, 10.45], [7.314, 5.34, 9.057], [5.132, 10.328, 6.01], [8.84, 4.381, 12.74], [1.743, 5.409, 5.81], [5.978, 4.854, 8.252], [3.009, 5.37, 11.751], [0.517, 6.892, 7.617], [3.48, 1.749, 9.417], [6.063, 6.752, 13.685], [0.481, 6.482, 6.043], [0.49, 7.967, 5.257], [2.345, 2.781, 5.325], [3.814, 0.568, 5.465], [5.895, 9.13, 10.227], [1.661, 8.61, 9.316], [8.786, 2.406, 10.762], [2.765, 4.144, 6.18], [6.256, 7.944, 6.685], [7.466, 4.483, 10.398], [6.67, 8.271, 13.659], [8.501, 5.274, 7.922], [4.582, 0.552, 11.53], [6.557, 0.323, 5.347], [7.849, 10.387, 6.278], [7.716, 9.246, 12.938], [0.402, 8.749, 11.672], [1.267, 0.123, 5.153], [1.006, 2.512, 9.501], [5.297, 0.058, 7.636], [2.272, 2.344, 8.496], [1.971, 1.234, 7.366], [5.749, 4.013, 6.861], [7.004, 6.656, 6.066], [9.664, 7.846, 11.017], [9.44, 1.915, 24.546], [9.415, 8.291, 18.794], [2.428, 2.478, 16.648], [7.666, 3.734, 19.323], [8.928, 2.281, 19.974], [3.042, 3.664, 24.972], [1.599, 7.163, 23.451], [4.19, 5.412, 24.539], [6.104, 5.484, 17.029], [6.309, 5.335, 19.268], [6.612, 7.205, 21.278], [9.438, 5.414, 24.554], [5.44, 5.413, 22.954], [5.482, 0.162, 24.92], [7.857, 0.47, 19.769], [-0.189, 2.276, 15.128], [8.29, 7.166, 24.981], [4.134, 9.114, 18.872], [8.293, 0.171, 24.98], [9.431, 7.211, 21.043], [8.291, 3.663, 24.976], [4.189, 8.91, 24.544], [0.171, 8.768, 20.79], [0.189, 8.908, 22.969], [6.556, 0.164, 21.306], [0.38, 5.543, 20.722], [8.78, 10.02, 13.864], [0.233, 3.666, 24.919], [4.788, 3.995, 16.853], [6.209, 6.108, 15.132], [1.578, 8.817, 19.217], [2.717, 8.911, 23.157], [0.951, 3.648, 21.245], [0.222, 5.994, 13.731], [2.832, 7.266, 18.659], [7.969, 1.916, 23.157], [0.233, 0.164, 24.919], [6.855, 7.165, 23.447], [5.212, 10.441, 16.733], [3.042, 7.162, 24.971], [9.44, 8.914, 24.556], [5.734, 8.679, 17.543], [7.968, 8.917, 23.17], [2.714, 5.413, 23.155], [7.948, 6.965, 19.681], [0.196, 1.913, 22.963], [6.636, 3.761, 21.238], [6.532, 1.943, 19.075], [0.188, 5.417, 22.967], [2.72, 1.912, 23.162], [5.483, 3.669, 24.919], [2.618, 0.068, 19.519], [3.042, 0.161, 24.975], [5.213, 8.918, 20.804], [4.624, 6.97, 17.504], [3.958, 3.945, 20.788], [6.707, 9.074, 19.335], [6.856, 0.166, 23.452], [1.416, 7.209, 21.405], [7.967, 5.416, 23.166], [5.482, 7.159, 24.915], [5.173, 5.433, 20.909], [6.853, 3.666, 23.447], [0.214, 1.782, 20.766], [4.188, 1.913, 24.551], [9.073, 5.18, 19.667], [5.442, 1.919, 22.969], [1.343, 8.292, 14.522], [0.232, 7.165, 24.929], [5.443, 8.909, 22.962], [1.604, 3.662, 23.446], [1.605, 0.162, 23.448], [1.632, 5.823, 19.222], [2.088, 1.219, 14.338], [-0.114, 9.748, 16.204], [7.435, 4.04, 17.393], [1.564, 2.733, 15.18], [3.962, -0.005, 21.065], [1.42, 0.078, 21.314], [10.296, 1.607, 10.696], [7.246, 7.131, 17.748], [7.491, 9.018, 16.21], [-0.029, 1.215, 12.475], [9.019, 9.029, 17.11], [0.763, 4.081, 11.946], [1.185, 1.385, 19.151], [5.199, 2.006, 17.02], [3.939, 1.513, 18.881], [2.494, 3.935, 13.936], [9.76, 7.136, 16.278], [6.922, 1.879, 15.198], [9.938, 0.135, 9.908], [0.538, 10.052, 14.076], [0.885, 4.836, 15.901], [0.776, 6.566, 15.554], [4.135, 7.091, 20.421], [4.903, 2.062, 20.761], [8.147, 1.982, 13.768], [2.044, 7.167, 16.716], [9.439, -0.075, 20.804]]}, "run_times": ["melt and quench of 2 cells with the learned potential PET-MAD, 64 runs (172 atoms): 3,196 to 5,453 s each on 4 vCPUs (AMD EPYC).", "r²SCAN relaxation, 128 runs (172 atoms): 432 to 8,788 s each on 16 vCPUs (AMD EPYC, Intel Xeon).", "HSE06 single point, 4 runs (172 atoms): 599 to 1,943 s each on 16 vCPUs (AMD EPYC, Intel Xeon)."]}